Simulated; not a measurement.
{"reaction": "GaMe3 + H2S → GaMe2(SH) + CH4", "what": "Exchange of Me in trimethylgallium (TMGa) with H2S, in the gas", "ligands": {"Me": "methyl", "SH": "sulfanyl"}, "about": "Each species is calculated as one uncharged molecule in vacuum, in its lowest form found, whatever its form in a real solid, liquid or vapour. Molecules are chosen to fill series, and some have never been made.", "series": ["Exchange of Me in MMe3 with H2S, in the gas", "Exchange of X in GaX3 with H2S, in the gas", "Exchange of Me in GaMe3 with a co-reactant, in the gas"], "method": {"program": "The DFT code, in Gaussian basis sets, with all electrons and scalar relativity (X2C).", "structures": "Shapes, conformers and spins were searched with the learned potential OrbMol-v2. The lowest few of each spin were then relaxed in PBE0-D3(BJ), which also gave the harmonic vibrations. That used x2c-TZVPPall on C and H, and the energies' basis on other atoms.", "energies": "Single points on those structures, each with a search for lower electronic states, in x2c-TZVPPall (quadruple zeta from K on) with added diffuse functions, and with no counterpoise correction. Open shells are unrestricted, and so is a singlet where that lowers it. Each species has the spin that is lowest in ωB97M-V, which is the main method. ωB97M(2) is a double hybrid.", "CCSD(T)": "On restricted Hartree–Fock orbitals, in x2c-TZVPPall, plus MP2's change on going to x2c-QZVPPall with added diffuse functions. Hf to Hg instead have cc-pwCVTZ-PP and cc-pwCVQZ-PP, with core potentials. The valence is correlated, with any shells just under it, and the rest is frozen. It isn't extrapolated to a complete basis.", "thermal_terms": "An ideal gas at 1 bar, of rigid rotors with PBE0-D3(BJ)'s unscaled harmonic vibrations. The entropy of modes under about 100 cm⁻¹ is damped by Grimme's formula. Only one conformer counts, so entropies and free energies of floppy molecules are rough. All the methods share these terms, and the spin–orbit shift.", "charges_and_bond_orders": "Intrinsic charges and spin populations come from the DFT code's own form of intrinsic atomic orbitals, and bond orders are Wiberg–Mayer indices in similar orbitals.", "spin_orbit_coupling": "Only degenerate radicals' first-order lowering is counted, from their PBE0 orbitals, or for a free atom from the DFT code's built-in PBE atom."}, "check_against_measurements": "This reaction counts as unchecked, as the check had too few cases like it. On 30 measured exchange enthalpies (nearly all the mean, per ligand, of replacing all of a centre's halides, methyls or hydrides with HF or water), ωB97M-V is off by a mean of 5 kJ/mol (11%), and passes the marks that were set beforehand.", "check_of_the_search": "Of 139 random reactions that were searched again, with 2.5 times the effort and other random starts, 0 of 263 species and 2 of 32 saddles came out over 4 kJ/mol lower. The largest fall in a barrier was 41 kJ/mol (13%). The reaction enthalpies moved by a mean of 0.1 kJ/mol (0.04%). That leaves out 1 whose repeat hadn't ended.", "products_less_reactants": {"enthalpy_at_298_K_kJ_per_mol": {"ωB97M-V": -112.6, "PBE0-D3(BJ)": -117.4, "r²SCAN-D4": -120.7, "ωB97M(2)": -115.6, "CCSD(T)": -114.3}, "agreement": "The 5 values agree on its sign. They span 8 kJ/mol, or 7% of ωB97M-V's.", "its_parts_kJ_per_mol": {"ωB97M-V electronic energy": -122.5, "spin–orbit shift": 0.0, "PBE0-D3(BJ) zero-point energy": 11.0, "heating to 298 K": -1.2}, "PBE0-D3(BJ)_entropy_at_298_K_J_per_mol_K": -8, "ωB97M-V_Gibbs_energy_at_1_bar_kJ_per_mol": {"298 K": -110, "500 K": -109, "700 K": -108}, "D3(BJ)_dispersion's_part_of_PBE0's_value_kJ_per_mol": -0.9}, "barrier": {"path": "One step, in the reactant's spin, in which one molecule of the co-reactant binds to the centre, and passes a hydrogen to the leaving ligand's donor atom. No other mechanism was searched, and one may be faster. Any complex of the two reactants isn't calculated here. Where a Lewis acid meets a base such as NH3 or H2O, the barrier from their complex can be higher by 100 kJ/mol or more.", "search": "It's the lowest found in 16 tries with the learned potential OrbMol-v2, refined in PBE0-D3(BJ). Only the potential's own saddle, which lies close by, was followed downhill to both sides.", "check_against_measurements": "This kind of step is unchecked, as the check had no such case. A check on 9 measured activation energies (of β-hydride elimination from alkyls of B, Al and Ga, and of the decay of SiH4, Si2H6 and GeH4) missed its marks, as only 5 gave a saddle in PBE0. With ωB97M-V added for such saddles, 9 of the same cases give one, and ωB97M-V is off by a mean of 10 kJ/mol (6.3%), and most on Si2H6, whose saddle lies under its products. Its changes between like molecules are 83% off, and too few are clear for a verdict.", "from_the_separate_reactants_to_the_saddle_without_tunnelling": {"enthalpy_at_298_K_kJ_per_mol": {"ωB97M-V": 52.2, "PBE0-D3(BJ)": 30.0, "r²SCAN-D4": 23.0, "ωB97M(2)": 52.6, "CCSD(T)": 50.9}, "agreement": "The 5 values agree on its sign. They span 30 kJ/mol, or 57% of ωB97M-V's.", "its_parts_kJ_per_mol": {"ωB97M-V electronic energy": 53.9, "spin–orbit shift": 0.0, "PBE0-D3(BJ) zero-point energy": 3.4, "heating to 298 K": -5.1}, "PBE0-D3(BJ)_entropy_at_298_K_J_per_mol_K": -150, "ωB97M-V_Gibbs_energy_at_1_bar_kJ_per_mol": {"298 K": 97, "500 K": 126, "700 K": 155}, "D3(BJ)_dispersion's_part_of_PBE0's_value_kJ_per_mol": -12.2}, "saddle_in_PBE0-D3(BJ)": {"imaginary_wavenumber_cm⁻¹": 1074, "breaking": [{"bond": "S–H", "length_Å": 1.599, "order": 0.51}, {"bond": "Ga–C", "length_Å": 2.15, "order": 0.49}], "forming": [{"bond": "C–H", "length_Å": 1.529, "order": 0.29}, {"bond": "Ga–S", "length_Å": 2.51, "order": 0.48}], "moving_hydrogen's_intrinsic_charge_e": 0.2, "centre's_intrinsic_charge_e": 0.84, "atoms_Å": "Ga 0.000 0.000 0.000; C -1.577 -0.051 -1.149; H -2.249 -0.856 -0.850; H -1.288 -0.215 -2.189; H -2.123 0.892 -1.092; C 1.495 1.252 0.093; H 2.040 1.270 -0.853; H 2.193 0.971 0.883; H 1.134 2.262 0.294; C 0.719 -2.005 0.290; H 1.565 -2.190 0.954; H 0.026 -2.848 0.331; H 1.123 -1.992 -0.731; S -0.893 -0.285 2.329; H -0.072 -1.270 1.374; H 0.239 0.145 2.907"}}, "rates": {"method": "Transition-state theory for this one path, with no tunnelling or recrossing, for a free precursor molecule in 100 Pa of the co-reactant. It's capped where the step or its reverse would outrun the collisions of hard spheres 5 Å across. Where the two bind by over about 90 kJ/mol, most of the precursor can be held as their complex, and reacts more slowly than this. It's the forward rate alone, in the high-pressure limit, so a small molecule at a reactor's pressure can be far slower, and a surface far faster. The rates aren't checked against measurements, and an error of 10 kJ/mol changes one 8-fold at 300 °C. The methods share their entropies, whose error can be tenfold too, and isn't in the spread.", "200 °C": {"log10_of_the_rate_per_s": {"ωB97M-V": -3.5, "PBE0-D3(BJ)": -1.1, "r²SCAN-D4": -0.3, "ωB97M(2)": -3.6, "CCSD(T)": -3.4}, "spread_across_methods_in_powers_of_ten": 3.3, "in_ωB97M-V": {"set_by": "the saddle", "ΔH_kJ_per_mol": 53, "log10_of_the_prefactor_of_exp(−ΔH/RT)_per_s": 2.3}}, "300 °C": {"log10_of_the_rate_per_s": {"ωB97M-V": -2.4, "PBE0-D3(BJ)": -0.4, "r²SCAN-D4": 0.3, "ωB97M(2)": -2.4, "CCSD(T)": -2.3}, "spread_across_methods_in_powers_of_ten": 2.7, "in_ωB97M-V": {"set_by": "the saddle", "ΔH_kJ_per_mol": 54, "log10_of_the_prefactor_of_exp(−ΔH/RT)_per_s": 2.5}}, "400 °C": {"log10_of_the_rate_per_s": {"ωB97M-V": -1.6, "PBE0-D3(BJ)": 0.2, "r²SCAN-D4": 0.7, "ωB97M(2)": -1.6, "CCSD(T)": -1.5}, "spread_across_methods_in_powers_of_ten": 2.3, "in_ωB97M-V": {"set_by": "the saddle", "ΔH_kJ_per_mol": 54, "log10_of_the_prefactor_of_exp(−ΔH/RT)_per_s": 2.7}}}, "species": [{"species": "GaMe3", "name": "trimethylgallium (TMGa)", "formula": "C3H9Ga", "spin": "singlet", "starts_relaxed": {"by the learned potential": 16, "by DFT, until clearly higher": 1}, "in_PBE0-D3(BJ)": {"bonds_to_the_centre": [{"ligand": "Me", "count": 3, "distances_Å": {"Ga–C": 1.963}, "bond_order": 0.87, "relaxed_force_constant_N_per_m": 228, "ligand's_intrinsic_charge_e": -0.32}], "angles_degrees": {"C–Ga–C": [119, 120, 121]}, "centre's_charge_e": {"intrinsic": 0.96, "Bader": 1.32}, "dipole_moment_D": 0.02, "highest_filled_level_eV": -7.41, "orbital_gap_eV": 6.9, "zero_point_energy_kJ_per_mol": 279.1, "entropy_at_298_K_J_per_mol_K": 363, "strongest_harmonic_infrared_bands_[cm⁻¹,km/mol]": [[578, 88], [742, 48], [769, 67], [778, 57], [1222, 43]], "atoms_Å": "Ga 0.000 0.000 0.000; C -1.648 0.258 -1.034; H -2.503 -0.160 -0.495; H -1.580 -0.283 -1.982; H -1.853 1.307 -1.251; C 1.175 1.512 0.440; H 2.030 1.514 -0.244; H 1.577 1.424 1.451; H 0.670 2.474 0.342; C 0.517 -1.806 0.576; H 0.737 -1.819 1.646; H -0.250 -2.553 0.368; H 1.435 -2.108 0.063"}}, {"species": "H2S", "name": "hydrogen sulfide", "formula": "H2S", "smiles": "S", "spin": "singlet"}, {"species": "GaMe2(SH)", "name": "dimethyl(sulfanyl)gallium", "formula": "C2H7GaS", "spin": "singlet", "starts_relaxed": {"by the learned potential": 24, "by DFT, until clearly higher": 1}, "in_PBE0-D3(BJ)": {"bonds_to_the_centre": [{"ligand": "Me", "count": 2, "distances_Å": {"Ga–C": 1.952}, "bond_order": 0.88, "relaxed_force_constant_N_per_m": 236, "ligand's_intrinsic_charge_e": -0.29}, {"ligand": "SH", "count": 1, "distances_Å": {"Ga–S": 2.211}, "bond_order": 1.09, "relaxed_force_constant_N_per_m": 195, "ligand's_intrinsic_charge_e": -0.24}], "angles_degrees": {"C–Ga–C": [128], "C–Ga–S": [115, 117]}, "centre's_charge_e": {"intrinsic": 0.81, "Bader": 1.3}, "dipole_moment_D": 2.02, "highest_filled_level_eV": -7.31, "orbital_gap_eV": 6.69, "zero_point_energy_kJ_per_mol": 212.5, "entropy_at_298_K_J_per_mol_K": 374, "strongest_harmonic_infrared_bands_[cm⁻¹,km/mol]": [[381, 37], [552, 23], [604, 38], [735, 39], [784, 74]], "atoms_Å": "Ga 0.000 0.000 0.000; C -1.691 -0.909 0.356; H -2.518 -0.447 -0.185; H -1.629 -1.962 0.080; H -1.910 -0.858 1.425; C 0.262 1.753 -0.813; H 0.050 1.695 -1.883; H -0.426 2.483 -0.382; H 1.284 2.109 -0.684; S 1.859 -1.047 0.580; H 1.242 -2.145 1.044"}}, {"species": "CH4", "name": "methane", "formula": "CH4", "smiles": "C", "spin": "singlet"}], "run_times": ["search over shapes, conformers and spins, with the learned potential OrbMol-v2, 4 runs (3 to 13 atoms): 17 to 23 s each on 4 vCPUs (AMD EPYC, Intel Xeon).", "PBE0-D3(BJ) relaxations and vibrations, in the DFT code, 4 runs (3 to 13 atoms): 7 to 97 s each on 4 vCPUs (AMD EPYC).", "single points in four functionals, with PBE0's charges and bond orders, in the DFT code, 4 runs (3 to 13 atoms): 10 to 55 s each on 4 vCPUs (AMD EPYC).", "CCSD(T) in a triple-zeta basis, and MP2 in a quadruple-zeta one, in the DFT code, 3 runs (11 to 16 atoms): 19 to 85 s each on 16 vCPUs (AMD EPYC).", "CCSD(T) in a triple-zeta basis, and MP2 in a quadruple-zeta one, in the DFT code, 2 runs (3 to 5 atoms): 5 to 7 s each on 4 vCPUs (AMD EPYC).", "search for the saddle point, with the learned potential OrbMol-v2 (16 atoms): 175 s on 4 vCPUs (Intel Xeon).", "PBE0-D3(BJ) saddle search and vibrations, in the DFT code (16 atoms): 85 s on 8 vCPUs (AMD EPYC).", "single points in four functionals, with PBE0's charges and bond orders, in the DFT code (16 atoms): 63 s on 8 vCPUs (AMD EPYC)."]}